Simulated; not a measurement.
{"formula": "ScNiAl2", "space_group": "Cmcm", "property": "vacancy", "of": {"defect": "Sc vacancy", "charge": 0}, "method": {"name": "r²SCAN supercell, relaxed in a fixed cell", "program": "dft", "known_error": "In 25 pure metals the vacancy's energy was 0.3 eV from the measured one on average and up to 1.1 eV off; no alloy or metallic compound was checked, and of magnetic compounds only two oxides, whose O vacancies were 0.3 and 0.9 eV too high."}, "notes": ["It is in a supercell of 48 atoms that repeats every 9.5 Å.", "In the compound the chemical potential of Sc is at most its element's, and wherever it is lower, the vacancy costs less by as much."], "structure": {"cell": {"a": 3.99, "b": 9.498, "c": 6.656}, "sites": [["Sc", "4c", 0, 0.0662, 0.25], ["Ni", "4c", 0, 0.7897, 0.25], ["Al", "8f", 0, 0.3518, 0.0513]], "relaxed_in": "r²SCAN", "starting_structure": "a calculated one from the Materials Project"}, "values": {"formation_energy_with_its_atom_put_in_its_element_eV": 3.49, "the_same_with_no_atom_moved_eV": 3.65, "element_as": "hcp Sc (space group P6_3/mmc, ferromagnetic in r²SCAN, unlike the real metal; the moments lower that metal by about 40 meV per Sc atom)", "change_of_net_moment_muB": 0.0}, "ground_state": {"method": "r²SCAN", "program": "dft", "energy_above_hull_meV_per_atom": 0, "magnetic_order": "none"}, "notes_on_the_results": {"notes": ["Relaxing moves the nearest atoms: 3 Ni by 0.05 Å outwards on average; 10 Al by up to 0.10 Å inwards.", "A learned potential (PET-OMat) gave DFT its first guess, and found no other low minimum by pushing the atoms around this vacancy."]}, "run_times": {"this_property": ["The learned potential PET-OMat, relaxations of a supercell with a vacancy (47 atoms, 1 defect position): 37 s on 16 vCPUs (AMD EPYC).", "r²SCAN relaxation in a fixed cell, 2 runs (3×3×3 k-mesh, 4 steps): 23 s (47 atoms) and 26 s (48 atoms) on 16 vCPUs (AMD EPYC).", "r²SCAN single point, 5 runs: from 8 s (8 atoms, 1,296 k-points) to 78 s (47 atoms, 6×6×6 k-mesh) on 16 vCPUs (AMD EPYC), summing to 3.0 min.", "r²SCAN single point (8 atoms, 162 k-points): 7 s on 4 vCPUs (AMD EPYC).", "Together these used 71 vCPU-minutes.", "Its runs, timed or not, include those on the perfect crystal, but not any shared ones behind its element's energy."]}}